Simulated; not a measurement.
{"formula": "K3GdF6", "space_group": "P2_1/c", "property": "relaxed structure and ground state", "method": {"name": "vdW-DF3-opt2", "program": "VASP 6.6.1", "in_general": "The crystal is relaxed with density functional theory in VASP, a plane-wave PAW code, using vdW-DF3-opt2, a nonlocal van der Waals functional, with spin. DFT starts from a learned potential's guess (PET-MAD or PET-OMat) where that lies near the starting structure, and from the starting structure too where the guess goes far. A few collinear magnetic orders are tried wherever a moment survives, and the relaxation keeps the starting symmetry unless such an order lowers it. All this is at 0 K, for perfectly ordered crystals, without zero-point energy, spin–orbit coupling or a Hubbard U. VASP gives the energies, forces and stresses, and our own optimiser moves the atoms and the cell, with the stress corrected for the finite cutoff."}, "caution": "Some of these results are doubtful; see the notes after them.", "values": {"volume_Å3_per_atom": 18.76, "density_g_per_cm3": 3.44, "formation_energy_eV_per_atom": -3.434, "band_gap_eV": 4.59, "least_direct_gap_eV": 5.39, "magnetic_order": "ferromagnetic", "net_spin_moment_μB_per_formula_unit": 7.0, "largest_atomic_spin_moment_μB": 6.78}, "structure": {"cell": {"a": 6.319, "b": 6.605, "c": 10.851, "beta": 124.07}, "sites": [["K", "2a", 0, 0, 0], ["K", "4e", 0.222, 0.0575, 0.7429], ["Gd", "2d", 0.5, 0, 0.5], ["F", "4e", 0.162, 0.1798, 0.446], ["F", "4e", 0.2483, 0.7274, 0.4211], ["F", "4e", 0.3988, 0.0662, 0.272]], "relaxed_in": "vdW-DF3-opt2", "starting_structure": "a calculated one from the Materials Project", "before_relaxation": {"space_group": "P2_1/c", "cell": {"a": 6.321, "b": 6.611, "c": 10.834, "beta": 124}, "sites": [["K", "2a", 0, 0, 0], ["K", "4e", 0.2217, 0.0571, 0.7424], ["Gd", "2d", 0.5, 0, 0.5], ["F", "4e", 0.1635, 0.1791, 0.448], ["F", "4e", 0.2471, 0.7288, 0.4207], ["F", "4e", 0.3966, 0.0674, 0.2717]]}}, "notes_on_the_results": {"notes": ["Relaxed K₃GdF₆: space group P2_1/c, 20 atoms in the primitive cell, 18.76 Å³ per atom, 3.44 g/cm³", "Neighbours: K1 has 6 F (2 at 2.56, 2 at 2.63 and 2 at 2.64 Å) [KF₆ octahedron, angles 82 to 98°]. K2 has 8 F at 2.62 to 3.48 Å [1 more F at 3.92 Å]. Gd has 6 F (4 at 2.22 and 2 at 2.23 Å) [GdF₆ octahedron]. F1 has 1 Gd at 2.22 Å and 4 K (2 at 2.56 to 2.64 and 2 at 2.99 to 3.13 Å). F2 has 1 Gd at 2.23 Å and 4 K (2 at 2.64, 1 at 2.84 and 1 at 3.48 Å). F3 has 1 Gd at 2.22 Å and 3 K (1 at 2.62, 1 at 2.63 and 1 at 2.67 Å). The shortest K–K distance is 3.65 Å and K–Gd 3.73 Å.", "Formation energy: −3.434 eV per atom, from bcc K (space group Im-3m), hcp Gd (space group P6_3/mmc, antiferromagnetic in vdW-DF3-opt2, unlike the real metal) and F₂ molecules.", "Magnetism: undecided, since the lowest states are too close to rank with confidence. One has opposed spins and no net moment, and the results here are for another, which is ferromagnetic, with a net moment of 7.00 μB per formula unit (μ₀M = 0.435 T). The moments within atomic spheres, whose radii are about 0.4 of each atom's shortest bond and so grow with it, are Gd 6.78 μB.", "No state is clearly lower than this one, of those found from eight collinear starts. On the structure relaxed from parallel spins, rougher runs with fewer k-points give the states these energies in meV per Gd, by the share of Gd–Gd pairs that are opposed: all at 6.32 Å, half at 6.35 Å and all at 6.60 Å, −2.6; all at 6.32 Å, none at 6.35 Å and none at 6.60 Å, −2.1; all at 6.32 Å, all at 6.35 Å and none at 6.60 Å, −2.1; none at 6.32 Å, half at 6.35 Å and all at 6.60 Å, −0.2; parallel, 0. With the full k-points, and relaxed only where that promised a gain, the best other state lies 0.2 meV per Gd lower. That is within these runs' error, and here parallel spins are shown. The list leaves out further states, from −0.1 up.", "Band gap (vdW-DF3-opt2): 4.59 eV, from the top of the valence bands at Γ in the majority spin to the bottom of the conduction bands at the zone-boundary point k = (0.5, 0, 0) in the other. The least direct gap within one spin is 5.39 eV, at the zone-boundary point k = (0.5, 0, 0). Here k is in the reciprocal axes of the conventional cell."]}, "run_times": {"this_calculation": ["VASP, vdW-DF3-opt2 single point, 17 runs (spin-polarised): from 80 s (20 atoms, 18 k-points, light settings) to 22 min (40 atoms, 30 k-points) on 32 vCPUs, summing to 1.7 h.", "The learned potential PET-OMat, finite-difference Hessian to precondition DFT's relaxation (20 atoms): 10 s on 4 vCPUs (AMD EPYC).", "VASP, vdW-DF3-opt2 relaxation (20 atoms, 18 k-points, spin-polarised, 4 steps): 9.9 min on 32 vCPUs (AMD EPYC).", "VASP, vdW-DF3-opt2 single point with band energies (20 atoms, 64 k-points, bands at 119 k-points, spin-polarised): 18 min on 32 vCPUs (Intel Xeon).", "Together these used 69 vCPU-hours."]}}